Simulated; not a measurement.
{"formula": "KH2F3", "space_group": "C2/c", "property": "spin–orbit splittings at the band edges", "method": {"name": "r²SCAN with spin–orbit coupling", "program": "dft", "known_error": "In our tests on 11 semiconductors with no atom heavier than tellurium, r²SCAN's split-off energies were typically 5% under the measured ones (in Carrier and Wei, arXiv:cond-mat/0403409), while its gaps are usually too narrow, and its spin splittings have had only one test against measurement (Sakano et al., arXiv:1205.3005)."}, "notes": ["The bands, and so the gap, were made self-consistent with spin–orbit coupling, with no atom moved.", "The crystal has an inversion, which with time reversal keeps every level twofold, so no band's spins are split.", "Coordinates of k are in the reciprocal axes of the conventional cell.", "The remaining notes are on the crystal's structure and ground state.", "The gap of a halide in r²SCAN is typically 25 to 35% too narrow, by our tests."], "caution": "The crystal's structure or ground state is in some doubt; see the notes after the results.", "structure": {"cell": {"a": 8.322, "b": 6.351, "c": 6.056, "beta": 115.63}, "sites": [["K", "4e", 0, 0.1533, 0.25], ["H", "8f", 0.1348, 0.3986, 0.8059], ["F", "4e", 0, 0.7313, 0.25], ["F", "8f", 0.228, 0.4875, 0.3348]], "relaxed_in": "r²SCAN", "starting_structure": "a calculated one from the Alexandria database"}, "values": {"r²SCAN_gap_without_the_coupling_eV": 8.2, "r²SCAN_gap_with_the_coupling_eV": 8.2, "valence_top_at": "near k = (0, 0.78, 0)", "conduction_bottom_at": "Γ", "valence_spin_splitting_meV": 0, "valence_spin_splitting_coefficient_α_eV_Å": 0, "conduction_spin_splitting_meV": 0, "conduction_spin_splitting_coefficient_α_eV_Å": 0}, "ground_state": {"method": "r²SCAN", "program": "dft", "energy_above_hull_meV_per_atom": 10, "magnetic_order": "none"}, "notes_on_the_results": {"notes": ["Without the coupling, neither edge is a threefold level that lies clear of the other bands, so no split-off energy is given.", "The remaining notes are on the crystal's structure and ground state.", "The crystal's relaxation moved far from the starting structure.", "The crystal lies 10 meV per atom above another structure of this formula, one built by analogy with a form of CsH₂F₃, in space group P2_12_12_1."]}, "run_times": {"this_property": ["r²SCAN+SOC single point with band energies (12 atoms, 60 k-points, with a search for the band edges over many further k-points): 4 s on 16 vCPUs (AMD EPYC)."]}}